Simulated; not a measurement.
{"formula": "K2CaUS4", "space_group": "P2/m", "property": "magnetic ground state among collinear orders", "method": {"name": "r²SCAN+rVV10", "program": "dft", "known_error": "On compounds of Ce, Yb and the actinides in our tests, it told rightly whether a magnet has a net moment or is an antiferromagnet in 29 of 41, and gave moments to 30 of 43 that have no magnetic order. Its competing phases and elements may have used any of our builds. Put on one zero, their energies agreed within 0.13 meV per atom in nine of ten, but about one magnetic run in fifty ended in another state."}, "notes": ["The moments are spins alone, and a site's is that within a sphere whose radius is about 0.4 of its atom's shortest bond.", "A label such as S1 counts that element's sites, in the structure's order.", "A partly filled 5f shell has several states in r²SCAN, and a calculation can end in one that is up to 0.1 eV per atom above the lowest, with another gap and another ranking of the magnetic orders.", "The moments on uranium are the spins alone, without the orbital moment, which opposes the spin and is usually as large or larger. The real moments on uranium, and their order, may be quite different, or they may vanish.", "r²SCAN puts the filled 5f levels of uranium too high and the empty ones too low, so the real gap may be much wider than r²SCAN's."], "caution": "Some of these results are doubtful; see the notes after them.", "values": {"magnetic_order": "ferromagnetic", "kind_of_order_is_decided_in_this_method": false, "net_moment_μB_per_formula_unit": 2.0, "magnetisation_T": 0.11, "site_moments_μB": {"U": 1.91, "S1": -0.05, "S2": -0.03}, "list_of_orders": [{"order": "parallel spins", "energy_meV_per_magnetic_atom": 0}, {"order": "spins opposed in none of the U–U pairs at 4.13 Å, none at 7.04 Å and all at 7.60 Å", "energy_meV_per_magnetic_atom": 0.1}, {"order": "spins opposed in none of the U–U pairs at 4.13 Å, all at 7.04 Å and none at 7.60 Å", "energy_meV_per_magnetic_atom": 0.1}, {"order": "spins opposed in none of the U–U pairs at 4.13 Å, all at 7.04 Å and all at 7.60 Å", "energy_meV_per_magnetic_atom": 3.6}, {"order": "spins opposed in all of the U–U pairs at 4.13 Å, none at 7.04 Å and all at 7.60 Å", "energy_meV_per_magnetic_atom": 14.4}]}, "structure": {"cell": {"a": 7.039, "b": 4.129, "c": 7.599, "beta": 107.99}, "sites": [["K", "1a", 0, 0, 0], ["K", "1e", 0.5, 0.5, 0], ["Ca", "1f", 0, 0.5, 0.5], ["U", "1g", 0.5, 0, 0.5], ["S", "2m", 0.2512, 0, 0.7039], ["S", "2n", 0.2746, 0.5, 0.2948]], "relaxed_in": "r²SCAN+rVV10", "starting_structure": "a calculated one from the Alexandria database"}, "ground_state": {"method": "r²SCAN+rVV10", "program": "dft", "energy_above_hull_meV_per_atom": 0}, "notes_on_the_results": {"notes": ["By their coarse meshes of k-points, the list's energies can be several meV off.", "The magnetic order is undecided, since the lowest states are too close to rank with confidence. One of them has opposed spins and no net moment, and the values are for another.", "This is the lowest state found from ten collinear starts. The list's distances and energies, per U, are from rougher runs with fewer k-points, on the structure relaxed from parallel spins. With the full k-points, and relaxed only where that promised a gain, the best other state lies 0.1 meV per U higher. In the rougher runs, an opposed order at +3.6 meV per U has a gap in r²SCAN+rVV10 that is 0.17 eV wider than parallel spins'. The list leaves out further states, from +7.4 up.", "Its bands and formation energy have no values with spin–orbit coupling, since the further runs for that didn't find the crystal's gap again, even without the coupling.", "The sizes of their spin moments in μB with the coupling, and in brackets without it, are: U 1.78 (1.92), net 1.89 (2.00) per formula unit."]}}